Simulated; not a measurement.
{"formula": "RbCu3O2", "space_group": "P-3m1", "property": "effective masses", "method": {"name": "r²SCAN without spin–orbit coupling or phonons, as the bare bands' conductivity masses, averaged over each edge's carriers at 300 K", "program": "The DFT code and BoltzTraP2 26.3.1"}, "notes": ["A carrier's mass is the harmonic mean over directions.", "The distance to the next band is the least at one k-point, among the states within 0.1 eV of the edge.", "Coordinates of k are in the reciprocal axes of the conventional cell.", "The remaining notes are on the crystal's structure and ground state.", "r²SCAN binds monovalent Cu in oxides too weakly against divalent Cu and the metal, by about 0.1 eV for each Cu atom in our test against measurement. So it makes Cu₂O unstable against CuO and Cu, though the real one is stable.", "r²SCAN puts Cu's and Ag's filled d levels too high, so such a compound's gap is typically 0.8 to 1.5 eV too narrow, and can close."], "caution": "Some of these results are doubtful; see the notes after them.", "values": {"electron_mass_mₑ": 1.3, "electron_masses_by_direction_mₑ": {"in the ab plane": 1.0, "along c": 3.5}, "electron_density_of_states_mass_mₑ": 2.0, "effective_density_of_conduction_states_at_300_K_per_cm3": 7.2e+19, "conduction_bottom_at": "near k = (0, 0, 0.14)", "distance_to_the_next_conduction_band_eV": 0.8, "hole_mass_mₑ": 1.1, "hole_masses_by_direction_mₑ": {"in the ab plane": 0.78, "along c": 11}, "hole_density_of_states_mass_mₑ": 2.6, "effective_density_of_valence_states_at_300_K_per_cm3": 1.1e+20, "valence_top_at": "A", "distance_to_the_next_valence_band_eV": 0.0}, "structure": {"cell": {"a": 5.062, "c": 5.26}, "sites": [["Rb", "1a", 0, 0, 0], ["Cu", "3f", 0.5, 0, 0.5], ["O", "2d", "1/3", "2/3", 0.289]], "relaxed_in": "r²SCAN", "starting_structure": "a calculated one, made by putting other elements into a structure from the Materials Project or the Crystallography Open Database and relaxing it with the learned potential PET-OMat"}, "ground_state": {"method": "r²SCAN", "program": "dft", "energy_above_hull_meV_per_atom": 11, "magnetic_order": "none"}, "notes_on_the_results": {"notes": ["Two bands meet at the valence top, to within 5 meV.", "The gap of these bands, 1.62 eV, is well under HSE06's with spin–orbit coupling, 2.73, so their edges may be other states than the real ones, or have other shapes."], "on_the_method": {"known_error": "These bands' gap is far from HSE06's, which our tests don't cover, and a light band's mass can then be off by a factor of two or more."}}, "run_times": {"this_property": ["r²SCAN single point with band energies, 6 runs (6 atoms, 5×5×5 k-mesh): from 6 s (bands at 1 k-point) to 14 s (bands at 320 k-points) on 4 vCPUs (Intel Xeon), summing to 66 s.", "BoltzTraP2, band interpolation and Boltzmann transport (6 atoms, 3 bands, 428 irreducible k-points): 5 s on 4 vCPUs (AMD EPYC).", "Together these used 4.7 vCPU-minutes."]}}